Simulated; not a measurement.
{"formula": "Ag2WO4", "space_group": "Pnnm", "property": "an insulator's quasiparticle gap, with spin–orbit coupling", "method": {"name": "G₀W₀ with spin–orbit coupling, starting from the crystal as relaxed in r²SCAN", "program": "dft", "run_in": "G₀W₀ with spin–orbit coupling", "as_run": ["G₀W₀ from r²SCAN, by the DFT code, on the structure that r²SCAN relaxed in the DFT code, with the screening's full dependence on frequency and without phonons. Each band edge is then moved as spin–orbit coupling moves it in r²SCAN."], "by_quantity": ["band gap, least direct gap: G₀W₀ from r²SCAN, plus r²SCAN's shift by spin–orbit coupling"], "in_general": "One step of many-body perturbation theory corrects the band edges, usually r²SCAN's. With elements beyond Ni, each then moves as spin–orbit coupling moves it in r²SCAN. Excitons and phonons are left out. On 23 heavy-atom crystals it missed measured gaps by 0.2 eV on average and 0.9 at worst, mostly too wide. Beyond those, CsF's was 0.8 too narrow. Those tests extrapolated the basis, where this calculation takes the DFT code's correction for it, and their errors needn't hold where compact d or f levels form a band edge. The DFT code calculates the quasiparticle levels, and r²SCAN's with and without the coupling. Our own scripts extrapolate the first in k-points, apply the DFT code's correction for the incomplete basis, interpolate them onto the crystal's denser bands, and add the coupling's effect.", "caveats": ["No parameter was fitted to measurement, but r²SCAN is G₀W₀'s usual start here because it came nearest to measured gaps in tests, which may have included this crystal."]}, "notes": ["G₀W₀ from r²SCAN, by the DFT code, on the structure that r²SCAN relaxed in the DFT code, with the screening's full dependence on frequency and without phonons. Each band edge is then moved as spin–orbit coupling moves it in r²SCAN."], "caution": "Some of these results are doubtful; see the notes after them.", "structure": {"cell": {"a": 6.169, "b": 10.136, "c": 12.125}, "sites": [["Ag", "2a", 0, 0, 0], ["Ag", "2c", 0, 0.5, 0], ["Ag", "4e", 0, 0, 0.2818], ["Ag", "8h", 0.0117, 0.2456, 0.1491], ["W", "4f", 0, 0.5, 0.3558], ["W", "4g", 0.4858, 0.7262, 0], ["O", "4g", 0.2961, 0.3896, 0], ["O", "4g", 0.3391, 0.916, 0], ["O", "8h", 0.1655, 0.6535, 0.3896], ["O", "8h", 0.1823, 0.1748, 0.3867], ["O", "8h", 0.1857, 0.4228, 0.2637]], "relaxed_in": "r²SCAN", "starting_structure": "a calculated one from the Materials Project"}, "values": {"band_gap_by_G₀W₀_plus_r²SCAN's_shift_by_spin–orbit_coupling_in_eV": 3.19, "least_direct_gap_by_G₀W₀_plus_r²SCAN's_shift_by_spin–orbit_coupling_in_eV": 3.19, "excess_of_the_least_direct_gap_over_the_band_gap_by_G₀W₀_plus_r²SCAN's_shift_by_spin–orbit_coupling_in_eV": 0}, "notes_on_the_results": {"notes": ["Band gap in G₀W₀, with spin–orbit coupling: 3.19 eV, direct, at the zone-boundary point k = (0, 0.5, 0.5). Other k-points, in another valley or along a flat band, lie so near an edge in energy that whether the gap is direct is too close to tell. Taken at face value, the valence band is 0.02 eV lower at Γ than at the zone-boundary point k = (0, 0.5, 0.5), and the conduction band is 0.01 eV higher at the zone-boundary point k = (0, 0.5, 0) than at the zone-boundary point k = (0, 0.5, 0.5). Here k is in the reciprocal axes of the conventional cell. Without the coupling the band gap is 3.26 eV. The steps and the error that follow are of that gap.", "In r²SCAN, G₀W₀'s two edge states lie 1.88 eV apart. With bare exact exchange in place of r²SCAN's exchange and correlation they would lie 10.9 eV apart, so screening takes back 7.6 eV. The quasiparticles' weights Z are 0.75 at the top and 0.80 at the bottom.", "Convergence: 8 k-points, with the screening and the empty bands cut off at 100 eV, give an unconverged 2.79 eV between the final edge states. Extrapolating the mesh, from 4 and 8 points, changes that by 0.00 eV. The DFT code's own correction for the incomplete basis, taken from two further runs on that finer mesh, one without it and one with it and with the program's own choice of bands and screening cutoff, changes those states' separation by +0.47 eV. The numerical error is about ±0.25 eV, mostly from the basis. That error's share from the basis isn't measured for this crystal, but is taken as 40% of the correction, and at least 0.25 eV.", "The compact d levels of Ag converge very slowly with the basis in GW, so where they form a band edge, the gap rests on the DFT code's correction for that basis, and may be off by a few tenths of an eV."], "on_the_method": {"caveats": ["The compact d levels of Ag converge very slowly with the basis in GW, so where they form a band edge, the gap rests on the DFT code's correction for that basis, and may be off by a few tenths of an eV.", "The numerical error is about ±0.25 eV, mostly from the basis. That error's share from the basis isn't measured for this crystal, but is taken as 40% of the correction, and at least 0.25 eV."], "uncertainty_of_the_calculation": {"band gap": "0.25 eV"}}}, "run_times": {"this_calculation": ["G₀W₀@r²SCAN quasiparticle energies with their ground state (56 atoms, 4 k-points, 2,026 bands, 100 eV screening cutoff): 78 s on 16 vCPUs (Intel Xeon).", "G₀W₀@r²SCAN quasiparticle energies with their ground state (56 atoms, 8 k-points, 2,026 bands, 100 eV screening cutoff): 76 s on 60 vCPUs (AMD EPYC).", "G₀W₀@r²SCAN quasiparticle energies without the basis correction, with their ground state (56 atoms, 8 k-points, 2,026 bands, 100 eV screening cutoff): 2.2 min on 16 vCPUs (Intel Xeon).", "G₀W₀@r²SCAN quasiparticle energies with the basis correction, with their ground state (56 atoms, 8 k-points, 1,327 bands, 101 eV screening cutoff): 1.9 min on 16 vCPUs (Intel Xeon).", "r²SCAN single point with band energies (56 atoms, 12 k-points, bands at 1 k-point): 44 s on 4 vCPUs (Intel Xeon).", "r²SCAN single point with band energies (56 atoms, 12 k-points, bands at 2 k-points): 10 s on 16 vCPUs (AMD EPYC).", "r²SCAN+SOC single point with band energies (56 atoms, 12 k-points, with a search for the band edges over many further k-points): 2.5 min on 16 vCPUs (AMD EPYC).", "Together these used 3.5 vCPU-hours."]}}